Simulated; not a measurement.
{"formula": "BaAgZn", "space_group": "P-6m2", "property": "surface energy and work function", "of": {"face": "(1 0 -1 0)", "terminations": ["Ba, with Ag at 1.36 Å beneath it as cut", "Zn, with Ag at 1.36 Å beneath it as cut"]}, "method": {"name": "r²SCAN on a slab", "program": "dft", "known_error": "In our r²SCAN tests, work functions were 0.2 eV too low on average and up to 0.7 (37 faces of 16 crystals), and five elements' mean surface energies within 21% of measurement; compounds' are untested."}, "notes": ["The surface stress is rough: in our test on one face of a metal, it went from 0.8 to 1.9 N/m with the mesh and the thickness.", "The cut breaks 18.7 Ba–Zn (3.54 Å), 9.4 Ba–Ag (3.54 Å) and 4.7 Ag–Zn (2.71 Å) bonds per nm², for the two new faces together.", "The slab's two sides differ, so its energy and stress are their means, and any pair of numbers is in the order of the terminations.", "The slab is bare and stoichiometric. A learned potential (PET-OMat) chose its cut and starting positions, from which r²SCAN relaxed it, with its middle held. A reconstruction may have been missed, and no other thickness was tried."], "caution": "The crystal's structure or ground state is in some doubt; see the notes after the results.", "values": {"mean_surface_energy_J_per_m2": 0.71, "work_function_eV": [2.3, 3.56], "mean_tensile_surface_stress_averaged_over_directions_N_per_m": 0.2, "outer_atoms_move_out_from_slab_middle_A": [{"Ba": -0.11}, {"Zn": -0.21}]}, "structure": {"cell": {"a": 4.698, "c": 4.549}, "sites": [["Ba", "1a", 0, 0, 0], ["Ag", "1d", "1/3", "2/3", 0.5], ["Zn", "1f", "2/3", "1/3", 0.5]], "relaxed_in": "r²SCAN", "starting_structure": "a calculated one from the Alexandria database", "slab": {"atoms": 12, "thickness_A": 16.3, "surface_cell": {"a": 4.55, "b": 4.7, "gamma": 90.0}}}, "ground_state": {"method": "r²SCAN", "program": "dft", "energy_above_hull_meV_per_atom": 20, "magnetic_order": "none"}, "notes_on_the_results": {"notes": ["Another cut of this face gives 0.7 J/m², as the mean of its two sides.", "The remaining notes are on the crystal's structure and ground state.", "Learned potentials relaxed some other structures of this formula and put them higher, and DFT didn't calculate them, so one may still be lower."]}, "run_times": {"this_property": ["The learned potential PET-OMat, first guess at the structure, which DFT may not use (3 atoms): 13 s on 4 vCPUs (AMD EPYC).", "The learned potential PET-OMat, screening and relaxations of candidate slabs, 3 runs (at most 112 atoms): from 30 s (1 face) to 89 s (12 faces) on 16 vCPUs (AMD EPYC), summing to 2.6 min.", "r²SCAN relaxation in a fixed cell (15 atoms, 64 k-points, cell with vacuum, 4 steps): 4 s on one H100 GPU.", "r²SCAN relaxation in a fixed cell (12 atoms, 64 k-points, cell with vacuum, 4 steps): 22 s on 4 vCPUs (Intel Xeon 6975P-C).", "r²SCAN relaxation in a fixed cell, 3 runs (cell with vacuum, 4 steps): from 13 s (12 atoms, 64 k-points) to 31 s (24 atoms, 32 k-points) on 16 vCPUs (AMD EPYC), summing to 73 s.", "r²SCAN single point, 5 runs: from 36 s (3 atoms, 2,160 k-points) to 2.5 min (15 atoms, 144 k-points, cell with vacuum) on 4 vCPUs, summing to 7.5 min.", "r²SCAN single point, 5 runs: from 12 s (6 atoms, 1,260 k-points) to 1.9 min (24 atoms, 84 k-points, cell with vacuum) on 16 vCPUs, summing to 4.5 min.", "Together these used 2.7 vCPU-hours and 4 s of an H100.", "These runs were for 5 cuts of its faces together."]}}